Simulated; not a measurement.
{"formula": "MgAuGa", "space_group": "Pnma", "property": "relaxed structure and formation energy", "method": {"name": "r²SCAN", "program": "our DFT code", "known_error": "On alloys and other crystals with few anions or none in our tests, it missed measured formation enthalpies by 0.05 eV per atom and volumes by 1.5% on average. Its competing phases and elements may have used any of our builds. Put on one zero, their energies agreed within 0.13 meV per atom in nine of ten, but about one magnetic run in fifty ended in another state."}, "notes": ["A learned potential took the relaxation's first steps, and DFT finished it. No distortion of lower symmetry was looked for, except any that an order of spins or orbitals brings, so the crystal may be unstable against one.", "The values with spin–orbit coupling rest on a further run, with no atom moved. All the others leave it out. In our tests on six compounds, our DFT code and VASP differed by 0.01 eV per atom on average in the coupling's effect on the formation energy.", "The hull is built from a list of measured and predicted phases of these elements, in the same method. Most of those were relaxed by a learned potential and then loosely by DFT, which in a few left the potential's cell as it was.", "In our tests the cohesive energies of 22 transition metals missed by 0.4 eV per atom on average, and a compound carries its elements' errors in proportion.", "The states at the Fermi level are averaged over about 0.1 eV.", "The formation energy is relative to hcp Mg, fcc Au and α-Ga."], "values": {"formation_energy_eV_per_atom": -0.443, "energy_above_hull_meV_per_atom": 0, "cohesive_energy_eV_per_atom": 3.1, "band_gap_eV": 0.0, "states_at_fermi_level_per_eV_per_atom": 0.3, "unenhanced_sommerfeld_coefficient_mJ_per_K2_per_mol_of_atoms": 0.71, "density_g_per_cm3": 8.93, "volume_Å3_per_atom": 18.03, "magnetic_order": "none", "formation_energy_with_spin_orbit_eV_per_atom": -0.466, "band_gap_with_spin_orbit_eV": 0.0, "states_at_fermi_level_with_spin_orbit_per_eV_per_atom": 0.3, "dimensions_of_bonding": 3, "is_polar": false, "nearest_neighbours_Å": {"Au–Ga": 2.58, "Mg–Au": 2.85}, "neighbours": {"Mg": "5 Au (2 at 2.85, 2 at 2.86 and 1 at 2.94 Å), 6 Ga at 3.01 to 3.35 Å and 4 Mg (2 at 3.43 and 2 at 3.52 Å)", "Au": "4 Ga (1 at 2.58, 2 at 2.63 and 1 at 2.67 Å) and 5 Mg (2 at 2.85, 2 at 2.86 and 1 at 2.94 Å)", "Ga": "4 Au (1 at 2.58, 2 at 2.63 and 1 at 2.67 Å), 2 Ga at 3.01 Å and 6 Mg at 3.01 to 3.35 Å [distorted cuboctahedron]"}, "shortest_distances_of_other_pairs_Å": {"Au–Au": 3.67}, "lowest_mixture_of_other_formulas": [{"formula": "MgAuGa2", "space_group": "Cmcm", "share_of_atoms": 0.667, "formation_energy_eV_per_atom": -0.314, "structure_is_from": "Alexandria"}, {"formula": "MgAu", "space_group": "Pm-3m", "share_of_atoms": 0.333, "formation_energy_eV_per_atom": -0.61, "structure_is_from": "the Materials Project"}], "energy_above_that_mixture_meV_per_atom": -30}, "measured": ["Measured on MgGaAu (P-62m): volume 17.62 Å³/atom (296 K, diffraction)."], "structure": {"cell": {"a": 6.514, "b": 4.099, "c": 8.102}, "sites": [["Mg", "4c", 0.0388, 0.25, 0.1669], ["Au", "4c", 0.2662, 0.25, 0.854], ["Ga", "4c", 0.158, 0.25, 0.5475]], "relaxed_in": "r²SCAN", "before_relaxation": {"source": "a calculated one from the Open Quantum Materials Database", "space_group": "Pnma", "cell": {"a": 6.57, "b": 4.137, "c": 8.202}, "sites": [["Mg", "4c", 0.0401, 0.25, 0.171], ["Au", "4c", 0.2596, 0.25, 0.8579], ["Ga", "4c", 0.1578, 0.25, 0.5504]]}}, "notes_on_the_results": {"notes": ["Another structure of this formula, a measured one (COD 2019455) in space group P-62m, lies 4 meV per atom below the crystal, which counts as a tie, and its volume is about 2% smaller.", "The relaxed crystal is itself among the listed phases, one built by analogy with a form of CaAuGa.", "No lower state came from starting with parallel spins."]}, "run_times": {"relaxation_and_ground_state": ["The learned potential PET-MAD, first guess at the structure, which DFT may not use (12 atoms): 16 s on 4 vCPUs (AMD EPYC).", "Our DFT code, r²SCAN single point, 4 runs (12 atoms): from 10 s (144 k-points, light settings) to 15 s (144 k-points, spin-polarised, light settings) on 4 vCPUs (AMD EPYC), summing to 55 s.", "Our DFT code, r²SCAN single point (12 atoms, 420 k-points): 9 s on 16 vCPUs (AMD EPYC).", "Our DFT code, r²SCAN relaxation, 2 runs (12 atoms): 15 s (200 k-points, 6 steps) and 29 s (420 k-points, 7 steps) on 16 vCPUs (AMD EPYC).", "Our DFT code, r²SCAN single point with band energies (12 atoms, 200 k-points, bands at 198 k-points): 15 s on 16 vCPUs (AMD EPYC).", "Our DFT code, r²SCAN single point with density of states (12 atoms, 108 k-points, 864-point k-mesh for the density of states): 11 s on 16 vCPUs (AMD EPYC).", "Our DFT code, r²SCAN+SOC single point with density of states (12 atoms, 108 k-points, 864-point k-mesh for the density of states): 35 s on 16 vCPUs (AMD EPYC).", "Together these used 35 vCPU-minutes."]}}